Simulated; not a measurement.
{"formula": "C8H20Br2CoO6", "space_group": "P-1", "property": "electronic permittivity and Born charges", "method": {"name": "HSE06 perturbation theory, with the ions held, on the structure from r²SCAN+rVV10, in its magnetic order", "program": "dft", "known_error": "In our tests of HSE06 on 15 magnetic insulators, beside four in which it gave no value or didn't finish, the electronic permittivity was typically 6% from the measured one, and no crystal's mean error was much over 10%, except in two compounds of Eu, whose values were 20 and 51% too high, but no tested crystal was molecular or hydrogen-bonded or was made of layers or chains."}, "notes": ["The indices and the reflectance, at normal incidence, hold well below the gap and above the vibrations, and the polarisability is by Clausius and Mossotti's relation. A single permittivity is a mean over directions, and the single index and the reflectance follow from the mean electronic permittivity. The principal indices are listed lowest first, and the birefringence is their spread.", "Tensors have x along a and y in the plane of a and b, and a Born tensor is that of the atom at its site's listed position, with a row for each direction of the field. An element's sites are numbered in the structure's order.", "The structure's stability wasn't tested in HSE06.", "The remaining notes are on the crystal's structure and ground state.", "Without a U, the gap in r²SCAN+rVV10 of a compound with moments on an open d shell can be several times too narrow.", "r²SCAN+rVV10 can choose the wrong magnetic order, or give one to a crystal that really has none."], "caution": "The crystal's structure or ground state is in some doubt; see the notes after the results.", "structure": {"cell": {"a": 5.716, "b": 6.86, "c": 10.062, "alpha": 99.77, "beta": 102.04, "gamma": 111.76}, "sites": [["Co", "1a", 0, 0, 0], ["H", "2i", 0.1609, 0.2516, 0.7913], ["H", "2i", 0.1609, 0.4851, 0.9023], ["H", "2i", 0.2343, 0.6306, 0.3586], ["H", "2i", 0.2665, 0.9549, 0.2347], ["H", "2i", 0.2637, 0.7418, 0.5379], ["H", "2i", 0.3023, 0.1053, 0.6065], ["H", "2i", 0.3024, 0.2507, 0.4748], ["H", "2i", 0.3539, 0.5693, 0.1493], ["H", "2i", 0.4533, 1.0007, 0.1381], ["H", "2i", 0.4921, 0.3969, 0.2153], ["C", "2i", 0.2729, 0.3886, 0.8852], ["C", "2i", 0.332, 0.7779, 0.447], ["C", "2i", 0.3713, 0.1373, 0.5151], ["C", "2i", 0.4645, 0.4722, 0.1297], ["O", "2i", 0.2495, 0.9374, 0.4042], ["O", "2i", 0.2673, 0.9366, 0.1356], ["O", "2i", 0.3109, 0.2977, 0.0028], ["Br", "2i", 0.0981, 0.817, 0.7875]], "relaxed_in": "r²SCAN+rVV10", "starting_structure": "a measured one from the Crystallography Open Database"}, "values": {"electronic_permittivity": 2.55, "refractive_index": 1.6, "principal_refractive_indices": [1.577, 1.596, 1.618], "birefringence": 0.041, "reflectance_below_the_gap": 0.053, "electronic_polarisability_Å3_per_formula_unit": 28.0, "electronic_permittivity_tensor": [[2.55, 0.03, -0.05], [0.03, 2.52, 0.02], [-0.05, 0.02, 2.58]], "born_charges_e": [{"site": "Co", "mean": 2.11, "tensor": [[2.18, -0.08, -0.19], [0.16, 2.12, 0.09], [-0.17, 0.09, 2.02]]}, {"site": "H1", "mean": 0.1, "tensor": [[0.14, -0.04, 0.02], [-0.02, 0.11, 0.02], [0.01, -0.03, 0.05]]}, {"site": "H2", "mean": 0.02, "tensor": [[-0.06, 0, 0.13], [0.03, 0.09, -0.05], [0.01, 0.03, 0.03]]}, {"site": "H3", "mean": 0.06, "tensor": [[0.06, 0.05, 0.01], [0.04, 0.13, -0.04], [-0.01, 0.03, 0]]}, {"site": "H4", "mean": 0.66, "tensor": [[0.42, -0.01, -0.1], [0.06, 0.42, -0.28], [-0.22, -0.29, 1.13]]}, {"site": "H5", "mean": -0.01, "tensor": [[-0.01, 0.02, -0.01], [-0.03, -0.02, 0.12], [0.02, 0.06, 0]]}, {"site": "H6", "mean": 0.0, "tensor": [[0.02, -0.05, 0.05], [-0.02, 0.05, -0.05], [0.04, 0.04, -0.08]]}, {"site": "H7", "mean": 0.04, "tensor": [[0.05, 0.07, 0.01], [0.08, -0.06, 0.03], [0.04, -0.01, 0.13]]}, {"site": "H8", "mean": 0.0, "tensor": [[-0.1, 0.06, -0.07], [0.07, 0.04, -0.04], [0.06, -0.1, 0.04]]}, {"site": "H9", "mean": 0.6, "tensor": [[1.09, 0.36, 0.13], [0.26, 0.43, 0.06], [0.15, 0.07, 0.27]]}, {"site": "H10", "mean": 0.05, "tensor": [[0.18, -0.02, -0.04], [0, 0.02, 0.05], [-0.03, 0.1, -0.05]]}, {"site": "C1", "mean": 0.46, "tensor": [[0.29, -0.04, -0.01], [-0.12, 0.47, -0.4], [0.03, -0.41, 0.6]]}, {"site": "C2", "mean": 0.49, "tensor": [[0.49, -0.21, 0.1], [-0.34, 0.67, -0.22], [0.05, -0.22, 0.31]]}, {"site": "C3", "mean": 0.47, "tensor": [[0.28, -0.03, -0.11], [0.1, 0.48, 0.34], [-0.09, 0.32, 0.65]]}, {"site": "C4", "mean": 0.47, "tensor": [[0.34, 0.06, 0.13], [0.01, 0.4, 0.37], [0.05, 0.39, 0.67]]}, {"site": "O1", "mean": -1.07, "tensor": [[-0.81, 0.18, -0.06], [0.17, -1.13, -0.08], [-0.06, -0.07, -1.28]]}, {"site": "O2", "mean": -1.2, "tensor": [[-1.53, -0.04, -0.14], [-0.08, -0.89, 0.2], [-0.11, 0.17, -1.2]]}, {"site": "O3", "mean": -1.1, "tensor": [[-0.73, -0.27, -0.1], [-0.24, -1.37, 0.02], [-0.08, 0, -1.2]]}, {"site": "Br", "mean": -1.05, "tensor": [[-1.2, -0.05, 0.16], [-0.03, -0.89, -0.09], [0.21, -0.12, -1.07]]}]}, "ground_state": {"method": "r²SCAN+rVV10", "program": "dft", "energy_above_hull_meV_per_atom": 161, "magnetic_order": "ferromagnetic", "kind_of_order_is_decided_in_this_method": false}, "notes_on_the_results": {"notes": ["The remaining notes are on the crystal's structure and ground state.", "The magnetic order is undecided, since the lowest states are too close to rank with confidence."]}, "run_times": {"this_property": ["HSE06 single point (37 atoms, 18 k-points, spin-polarised): 57 s on 16 vCPUs (Intel Xeon).", "HSE06 DFPT permittivity and Born charges with their ground state (37 atoms, 18 k-points, further k-points of its own for the field's response, spin-polarised): 6.9 min on 32 vCPUs (Intel Xeon).", "Together these used 3.9 vCPU-hours."]}}